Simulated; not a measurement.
{"formula": "RhAuZn2", "space_group": "P4/mmm", "property": "plasma frequency and Fermi velocity", "method": {"name": "r²SCAN", "program": "The DFT code and BoltzTraP2 26.3.1", "known_error": "In our tests on 28 metals, its plasma frequencies missed the measured ones by 13% in the median and were mostly too high, most of all in the magnets Fe and FeSn, at 1.7 and 2.6 times the measured."}, "notes": ["BoltzTraP2 interpolated the bands from 324 irreducible k-points. The sums over the Fermi surface are at 300 K, without spin–orbit coupling. The plasma frequency is Drude's, unscreened. All electrons are taken to have one mean free path λ, which isn't calculated. Correlations that make electrons heavier are left out."], "values": {"plasma_frequency_eV": 5.7, "rms_fermi_velocity_1e5_m_per_s": 7.32, "resistivity_times_mean_free_path_1e-16_ohm_m2": 13.2, "lowest_plasma_frequency_eV": 4.79, "highest_plasma_frequency_eV": 6.1, "resistivity_times_mean_free_path_along_best_axis_1e-16_ohm_m2": 11.4, "resistivity_times_mean_free_path_along_worst_axis_1e-16_ohm_m2": 18.9}, "structure": {"cell": {"a": 3.142, "c": 5.825}, "sites": [["Rh", "1a", 0, 0, 0], ["Au", "1b", 0, 0, 0.5], ["Zn", "2h", 0.5, 0.5, 0.231]], "relaxed_in": "r²SCAN", "starting_structure": "a calculated one from the Open Quantum Materials Database"}, "ground_state": {"method": "r²SCAN", "program": "dft", "energy_above_hull_meV_per_atom": 23, "magnetic_order": "none"}, "notes_on_the_results": {"notes": ["The plasma frequency is 6.10 eV in the ab plane and 4.79 along c, with a root mean square of 5.70. On their own k-mesh, these sums have 0.33 states per eV and atom at the Fermi level.", "The resistivity times λ is 11.4 × 10⁻¹⁶ Ω m² in the ab plane and 18.9 along c, with a harmonic mean of 13.2.", "The remaining notes are on the crystal's structure and ground state.", "The crystal lies 23 meV per atom above another structure of this formula, one from OQMD in space group P4/mmm too but with its atoms arranged differently."]}, "run_times": {"this_property": ["r²SCAN single point with band energies, 3 runs (4 atoms, 810 k-points): from 8 s (bands at 126 k-points) to 11 s (bands at 320 k-points) on 4 vCPUs (AMD EPYC), summing to 28 s.", "BoltzTraP2, band interpolation and Boltzmann transport, 2 runs (4 atoms, 5 bands): 9 s (126 irreducible k-points) and 10 s (324 irreducible k-points) on 4 vCPUs (AMD EPYC).", "Together these used 3.1 vCPU-minutes."]}}